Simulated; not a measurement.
{"film": "Mo3Si", "face": "Mo₃Si(110)", "precursor": "Mo(N(CH3)2)4", "co_reactants": ["SiH2Cl2"], "about": "A calculated cycle of thermal atomic layer deposition (ALD), in growth on one face of the film itself, so it says nothing of nucleation on another material. Its values are calculated, and use a measurement only where they say so. The precursor and the process may never have been tried, and volatility wasn't calculated. * marks an adsorbed species, (g) a gas and (s) a solid. Formulas show which atoms are joined, and no multiple bonds.", "caveat": "In rev-vdW-DF2's tests of this slab with Cl, CO and an adatom, a finer k-mesh than the energies' moved an energy of adsorption by up to 0.008 eV (0.5%), a wider cell (where the site was the same) by 0.005 eV (0.3%), and more held layers by 0.05 eV (3.1%), where the percentages are of those energies' mean size.", "series": ["Thermal ALD on Mo₃Si(110) with SiH2Cl2, in which the metal's precursor changes", "Thermal ALD on Mo₃Si(110) from Mo(N(CH3)2)4, in which the co-reactant changes", "Thermal ALD from Mo(N(CH3)2)4 and SiH2Cl2, in which the film or its face changes"], "conditions": "Mo(N(CH3)2)4 at 10 Pa for 2 s, then SiH2Cl2 at 100 Pa for 10 s, each followed by 5 s in vacuum.", "method": {"slab": "The slab was cut from the crystal at rev-vdW-DF2's lattice (a = 4.891 Å), and is 6.7 Å thick, with its lowest 44% of atoms held and Si outermost. In rev-vdW-DF2 it had the lowest surface energy of 15 endings of 5 low-index faces that aren't polar, each in its smallest cell, at chemical potentials midway between those of the film's equilibria with its two neighbouring solids.", "dft": "Plane-wave PAW DFT in our DFT code. Each adsorbed fragment and each step was calculated alone on a slab about 11 to 14 Å wide. Learned potentials proposed poses and paths, and rev-vdW-DF2 gave the structures and the adsorbates' harmonic vibrations. r²SCAN+rVV10, optB88-vdW and RPBE are single points on those. optB88-vdW is close kin to rev-vdW-DF2, so their agreement shows little. RPBE has no dispersion, and can leave a molecule unbound on those structures, which acts as a false barrier to its landing, so its kinetics means little for bulky precursors.", "network": "The steps were listed by rule: the loss of each ligand, the scissions of small fragments, chosen transfers of H and of ligands, and the ways to volatile products. A step outside that list may be faster. A metal complex or silane that any of our cycles doses is taken only in the pose in which it lands, even where a step makes it on the face. Some have a form that is lower by 0.2 to about 2 eV, so such a step can be far too slow. A larger ligand breaks down only by the one or two routes that a rough search with the learned potential PET-MAD found easiest, and takes H in one order. That choice matters: for one Ru precursor, adding other cycles' carbon fragments cut the growth 7 to 600 times, and the precursor's own deposition thousands of times.", "rates": "Harmonic transition-state theory, on the adsorbates' own modes less a saddle's lowest, with those under 50 cm⁻¹ raised to that, and ideal gases with their full entropy. There's no tunnelling, and equivalent paths count once. Diffusion and a molecule's landing in its adsorbed state are assumed to have no barrier. An atom joins or leaves a solid, with no barrier, as a bare adatom. On a flat face a lone one usually lies well above the solid, so the last ligand may leave more easily at a real step or island. A metal atom can also do so with one of the face's O, as at a kink, and in a further run with one halogen. Either can give etching, which may or may not be real. Where DFT's layers of a compound film's own elements, or of Al or Zn, gather into islands, atoms also pass straight between those and the solids, which can speed etching as well as growth, though a step's values are a lone adatom's. Other atoms first have to leave theirs.", "simulation": "Our own mean-field rate equations, with 15 sites a nm² and nothing fitted to measurements, ran from the clean face for up to 100 cycles. Residues can go on building up for thousands, so even a growth that isn't marked as still changing may later fall, or stop. By-products never return, one with a metal, Si or B but no C or H leaves no faster than its vapour pressure in that functional allows (where it isn't also a reactant, and the calculated solids and 100 Pa of O2 can make it up; RPBE's is often many powers of ten above the others', and can give false etching), and the face keeps its structure. In a cycle, residues stay on top and block the face, and a solid that their chemical potentials favour is only noted. The precursor was also run by itself, on the steps that all its cycles on this face share, and once more with its metal's carbides, nitrides, oxides and phosphides free to grow and one atomic layer of the film within reach. Any carbon of its own can also become graphite, with no barrier, in a third such run, and in no other. In those three its own O, and its N except on a nitride, are crowded as its other fragments are. No other solid has a surface of its own, so the model can miss the growth of an oxide that ends a real window. The cycles ended sooner only where they repeated exactly, or were very slow to integrate. Any others are marked as still changing if their deposit varied by over 5% plus 0.005 atoms a nm² in the last 30, unless they swing. A swing's mean can depend on the time steps. The metal and each calculated compound of the film's two elements can grow, with no barrier to nucleation or to mixing, though a bare metal atom reaches a compound only through its pure solid, and one atomic layer of the earlier film can react in each cycle, or in the whole of a reactant's run by itself. Many windows rest on that depth. Si or B that nothing takes up stays adsorbed, so its dose limits itself by assumption. Bare foreign adatoms that are under 1e-20 a site name no solid, unless the face also holds islands of them, or bare carbon chains.", "crowding": "A fragment's binding weakens as in DFT's layers of it, or of one with the same two or more atoms other than H, and steeply beyond the densest, which a small cell can make too sharp for a large ligand. Any other, and NH3, is raised by the layer's spreading pressure times its van der Waals footprint, and if it's volatile by at most its binding. Any attraction in DFT's layers is left out, unless single atoms gather into islands. A gas with a calculated vapour pressure counts as volatile above 1e-4 Pa, a sharp switch that can itself start or stop the growth. Only this cycle's own layers lend their curves, so another cycle on this face may crowd the same fragment differently. A molecule that may lie on top of the layer takes almost no room, so one that evaporates slowly can pile up past a layer. A metal complex's saddle is raised as its reactants are, and any other by the mean of its two sides. There are no hydrogen bonds between unlike species, so NH3 and H2O are hindered too much. In 5678 of our rev-vdW-DF2 calculations of a fragment or a saddle in a layer of another, made after this rule was chosen, the mean rise was 0.52 eV, and 0.80 eV by this rule, whose mean error was 0.50 eV (77% of the rises' mean size). 40% of those layers were of O, CO, Cl or F, and 75% on pure metals. A full layer can jam, since a step's products need their whole size in it, which can give a false lack of growth. Growth can be very sensitive to those sizes: making one residue 7% smaller cut one cycle's a hundredfold, and giving fragments that differ only in H their own sizes, in place of one, moved some onsets by over 200 K, in several functionals alike. The model also assumes that H crowds only H, that bare metal atoms crowd only each other, that a co-reactant's own O, N, halogen, Si, B, Al or Zn species crowd only each other (but for O beside a halide or oxide precursor), and that all the rest crowd each other. In DFT's layers those groups do crowd each other. The assumption stands in for a real layer's defects and for reactions on top of it, so the groups' amounts can add up to more than a real face holds. One further run has a single group. Where a layer was calculated in two cells, and its lone fragment binds more strongly in the wider one than in the narrower, that gain is left out, as is any smaller repulsion."}, "checks_against_measurements": ["This model missed our pass mark against published processes (70% of each outcome right, and temperatures within 50 K, better than guessing their median and 75% in order). So did an earlier version, whose cases guided its changes. It ran at its own doses, on flat faces, and is fitted to no case, but wasn't built blind to any. Growth counted, self-limited or not, at any temperature that the paper tried, unless one foreign solid stayed favoured. The figures are rev-vdW-DF2's. Its new cases are too few for a pass. Of 6 processes that grew the metal, it grew it in 3, but all of those are just old cases with one more dose. In 6 that grew an oxide or a nitride, it grew no metal, but nothing else either. For 7 precursors, its temperatures of decomposition were a mean 219 K from the published ones (42% of the absolute temperature; +162 K with its sign), or 120 K (23%; +40 K) if their carbon can become graphite, against 85 K for guessing their median. Many of the published ones are only upper bounds, and one is disputed. On the old cases, which are no test of the changes, it grew the metal in 19 of the 24 that did (RPBE in 4, and rev-vdW-DF2 in 2 if every adsorbate crowds every other), and wrongly in 3 of the 11 that didn't. It was off by 78 K (16%; +58 K) in 18 lowest reported temperatures of growth, against 47 K for guessing, and by 267 K (50%; +255 K) in 8 of decomposition, or 126 K (24%; +37 K) with graphite, against 86 K. Temperatures outside 50 to 650 °C count as those ends, and without graphite 9 of the 15 precursors didn't decompose below 650 °C. Most of the processes that grew the metal burn the ligands of Ru, Rh or Ir, and none confirms the model's growth from a chloride, or of a silicide or an aluminide.", "Against the tabulated enthalpies of 26 whole reactions of 12 precursors (halides, carbonyls and RuO₄), for each molecule of precursor, the mean absolute error was 1.57 eV (47% of the mean size) in rev-vdW-DF2, 1.59 (47%) in r²SCAN+rVV10, 1.94 (57%) in optB88-vdW and 1.76 (52%) in RPBE. Every one was too far uphill in every method, so the methods' spread doesn't show this error. VASP repeated three of them in all but RPBE, and was a further 0.05 to 0.36 eV uphill (2% to 13% of the error). In rev-vdW-DF2, 93 differences between them of over 0.3 eV (5.1 on average) were 15% off, and 95% had the right sign. So rev-vdW-DF2 missed our pass mark (0.5 eV and 15%). For 3 that burn two precursors' ligands, the mean absolute error was 5.53 eV (8.9% of the mean size) in rev-vdW-DF2, 4.46 (7.1%) in r²SCAN+rVV10, 5.67 (9.1%) in optB88-vdW and 4.88 (7.8%) in RPBE. So rev-vdW-DF2 missed our pass mark (the same).", "Against 15 barriers of small molecules on Ru, Rh, Ir and NiAl, derived from measurements (three are those of functionals that match molecular beams, one of them RPBE), the mean absolute error was 0.41 eV (46% of the mean size) in rev-vdW-DF2, 0.50 (55%) in r²SCAN+rVV10, 0.35 (39%) in optB88-vdW and 0.16 (18%) in RPBE. On average rev-vdW-DF2 put the 7 from the gas 0.56 eV (77%) too low, the 5 splittings on the surface 0.29 eV (31%) too low and the 3 recombinations 0.28 eV (22%) too high. In rev-vdW-DF2, 29 differences between them of over 0.2 eV (0.87 on average) were 58% off, and 86% had the right sign. So rev-vdW-DF2 missed our pass mark (0.2 eV and 25%, with differences under 50% off and 85% right in sign). RPBE met it. Trends between faces are barely tested. No measured case had a halogen, a precursor or a large ligand, or was on Mo or a silicide.", "Against 9 binding energies of H, O and small molecules on Ru, Rh and Ir, derived from measurements, the mean absolute error was 0.33 eV (29% of the mean size) in rev-vdW-DF2, 0.49 (43%) in r²SCAN+rVV10, 0.33 (29%) in optB88-vdW and 0.29 (25%) in RPBE. In rev-vdW-DF2, all of them were too strong. RPBE's error is mostly that of NH₃ and two alkanes, which it binds too weakly or not at all. In rev-vdW-DF2, 7 differences between them of over 0.2 eV (0.61 on average) were 25% off, and 100% had the right sign. So rev-vdW-DF2 missed our pass mark (0.2 eV and 25%, with differences under 50% off and 85% right in sign). Trends between faces are barely tested. No measured case had a halogen, a precursor or a large ligand, or was on Mo or a compound."], "this_network": {"fragments": 76, "steps": {"with a saddle": 114, "with no saddle on their lowest proposed path": 2, "with an estimated top": 2, "dropped, since a fragment of theirs falls apart by itself": 1}, "layers": 18}, "how_steps_are_given": "Each functional's list is the reaction energy and the barrier (electronic, in eV), and log10 of the rate constant per second at 200, 300 and 400 °C. All are for the bare face, and count from reactants that lie apart, so crowding changes them. A rate is the constant times each reactant's coverage, and a landing's is for one site at its dose's pressure. The bonds and the prefactor are rev-vdW-DF2's, and the prefactor goes with the electronic barrier at 300 °C. The lists of fastest steps rank only scissions, chosen transfers and desorption, and not additions or most other reverse steps, which may be faster.", "cycle": {"simulation": "rev-vdW-DF2's at 300 °C", "outcome": "growth, off the film's composition, with solid C favoured; the deposit rises steeply with a longer dose of Mo(N(CH3)2)4, to several layers; the precursor by itself deposits more if its residues can form Mo2C", "its last cycle's balance for each Mo atom, to two figures, without traces but with side reactions, which an endless supply of gas can make huge": "Mo(N(CH3)2)4(g) + 4600 SiH2Cl2(g) → MoSi2(s) + 0.72 SiCl4(g) + 2.3 SiHCl3(g) + 4 CH3NCH2(g) + 4600 SiCl2(g) + 0.049 HCN(g) + 4600 H2(g) + 0.28 HCl(g)", "route": "One closed route along that cycle's net flows, for one unit of MoSi2. Others run beside it, so its net reaction needn't be the balance.", "net": {"reaction": "Mo(N(CH3)2)4(g) + 6 SiH2Cl2(g) → MoSi2(s) + 4 SiHCl3(g) + 4 CH3NCH2(g) + 6 H2(g)", "electronic energy, and free energy at 200, 300 and 400 °C with each gas at 1 bar, in eV": {"rev-vdW-DF2": [1.28, -3.68, -4.54, -5.42], "r²SCAN+rVV10": [1.72, -3.24, -4.1, -4.98], "optB88-vdW": [1.88, -3.08, -3.95, -4.82], "RPBE": [0.93, -4.03, -4.89, -5.77]}, "agreement": "The functionals agree on the sign at 300 °C, where they differ by up to 0.94 eV, or 22% of its mean size.", "by_other_methods": {"about": "Enthalpy at 298 K, partly from measurement. The gases and the solid's free atoms are in each method, in Gaussians, with rev-vdW-DF2's vibrations. The atoms condense by their elements' measured enthalpies of sublimation (CRC Handbook, 2000), and a compound forms from its elements in rev-vdW-DF2. It has no spin–orbit coupling, whose lowering of a heavy atom would put deposition further downhill. No rate or simulation uses it. Against the tabulated enthalpies of 12 reductions of gaseous halides and oxides by H₂, the mean absolute error was 0.46 eV (20% of the mean size) in ωB97M-V, 0.55 (23%) in ωB97M(2) and 0.35 (15%) in CCSD(T). So ωB97M-V missed our pass mark (0.5 eV and 15%). On the 26 reactions by which the slabs' methods were checked, the mean absolute error was 0.72 eV (21% of the mean size) in ωB97M-V, 0.85 (25%) in ωB97M(2) and 0.32 (9.4%) in CCSD(T). On the 3 that burn ligands, the mean absolute error was 1.68 eV (2.7% of the mean size) in ωB97M-V, 1.68 (2.7%) in ωB97M(2) and 0.32 (2.1%) in CCSD(T) (on the 1 that gave a value). No scored case had Rh or Ir.", "enthalpy_at_25_°C_eV": {"CCSD(T)": -0.17, "ωB97M-V": 0.0, "ωB97M(2)": 0.37}}}, "doses": [{"dose": "Mo(N(CH3)2)4", "sum": "Mo(N(CH3)2)4(g) + 2 Si* → MoSi2(s) + 4 CH3NCH2(g) + 2 H2(g)", "steps": [{"step": "Mo(N(CH3)2)4(g) → Mo(N(CH3)2)4*", "rev-vdW-DF2": [-1.25, 0.0, 3.7, 3.6, 3.6], "r²SCAN+rVV10": [-1.39, 0.0, 3.7, 3.6, 3.6], "optB88-vdW": [-1.39, 0.0, 3.7, 3.6, 3.6], "RPBE": [-0.08, 0.0, -1.2, -1.0, -0.9]}, {"step": "Mo(N(CH3)2)4* → Mo(CH3NCH2)(N(CH3)2)3* + H*", "rev-vdW-DF2": [-1.82, 0.0, 13.0, 13.1, 13.1], "r²SCAN+rVV10": [-1.84, 0.0, 13.0, 13.1, 12.3], "optB88-vdW": [-1.57, 0.0, 12.7, 11.8, 11.3], "RPBE": [0.13, 1.44, -6.3, -3.8, -2.0], "bonds_at_the_saddle": "C–H 1.47 Å", "log10_prefactor": 13.1}, {"step": "Mo(CH3NCH2)(N(CH3)2)3* → Mo(N(CH3)2)3* + CH3NCH2*", "rev-vdW-DF2": [-1.02, 0.27, 9.9, 10.5, 10.9], "r²SCAN+rVV10": [-0.93, 0.32, 9.4, 10.1, 10.5], "optB88-vdW": [-1.07, 0.23, 10.4, 10.9, 11.2], "RPBE": [-1.14, 0.06, 12.1, 12.3, 12.4], "bonds_at_the_saddle": "Mo–C 3.26 Å", "log10_prefactor": 12.9}, {"step": "Mo(N(CH3)2)3* → Mo(N(CH3)2)2* + N(CH3)2*", "rev-vdW-DF2": [-0.46, 0.42, 8.9, 9.7, 10.2], "r²SCAN+rVV10": [-0.5, 0.33, 9.8, 10.5, 10.9], "optB88-vdW": [-0.3, 0.5, 8.0, 9.0, 9.6], "RPBE": [-0.39, 0.3, 10.1, 10.7, 11.1], "bonds_at_the_saddle": "Mo–N 3.03 Å", "log10_prefactor": 13.3}, {"step": "Mo(N(CH3)2)2* → Mo(N(CH3)2)* + N(CH3)2*", "rev-vdW-DF2": [0.33, 0.72, 7.1, 8.4, 9.4], "r²SCAN+rVV10": [0.38, 0.77, 6.5, 7.9, 8.9], "optB88-vdW": [0.34, 0.66, 7.8, 9.0, 9.8], "RPBE": [0.28, 0.3, 10.1, 10.7, 11.2], "bonds_at_the_saddle": "Mo–N 3.13 Å", "log10_prefactor": 14.7}, {"step": "Mo(N(CH3)2)* → Mo(CH3NCH2)* + H*", "rev-vdW-DF2": [0.37, 0.87, 6.3, 7.6, 8.6], "r²SCAN+rVV10": [0.39, 0.9, 5.9, 7.3, 8.3], "optB88-vdW": [0.46, 0.92, 5.7, 7.2, 8.2], "RPBE": [0.49, 0.63, 8.6, 9.4, 9.9], "bonds_at_the_saddle": "C–H 1.70 Å", "log10_prefactor": 15.3}, {"step": "Mo(CH3NCH2)* → Mo* + CH3NCH2*", "rev-vdW-DF2": [0.45, 1.09, 1.5, 3.4, 4.8], "r²SCAN+rVV10": [0.52, 1.17, 0.5, 2.7, 4.2], "optB88-vdW": [0.45, 1.05, 1.8, 3.7, 5.1], "RPBE": [0.58, 1.16, 0.6, 2.8, 4.2], "bonds_at_the_saddle": "Mo–N 2.86 Å", "log10_prefactor": 13.0}, {"step": "N(CH3)2* → CH3NCH2* + H*", "times": "2", "rev-vdW-DF2": [0.37, 0.94, 4.1, 5.6, 6.6], "r²SCAN+rVV10": [0.41, 1.01, 3.3, 5.0, 6.1], "optB88-vdW": [0.44, 1.02, 3.2, 4.9, 6.1], "RPBE": [0.55, 1.06, 2.8, 4.6, 5.8], "bonds_at_the_saddle": "C–H 1.56 Å", "log10_prefactor": 13.9}, {"step": "CH3NCH2* → CH3NCH2(g)", "times": "4", "rev-vdW-DF2": [1.68, 1.68, 1.1, 4.0, 6.1], "r²SCAN+rVV10": [1.74, 1.74, 0.4, 3.5, 5.6], "optB88-vdW": [1.66, 1.66, 1.2, 4.1, 6.2], "RPBE": [0.68, 0.68, 11.7, 12.8, 13.1], "log10_prefactor": 18.8}, {"step": "2 H* → H2*", "times": "2", "rev-vdW-DF2": [-0.2, 0.04, 13.0, 13.1, 13.1], "r²SCAN+rVV10": [-0.16, 0.1, 13.0, 13.1, 13.1], "optB88-vdW": [-0.27, 0.0, 13.0, 13.1, 13.1], "RPBE": [-0.3, 0.0, 13.0, 13.1, 13.1], "bonds_at_the_saddle": "H–H 1.39 Å", "log10_prefactor": 13.4}, {"step": "H2* → H2(g)", "times": "2", "rev-vdW-DF2": [0.38, 0.38, 11.6, 12.2, 12.5], "r²SCAN+rVV10": [0.45, 0.45, 10.9, 11.5, 12.0], "optB88-vdW": [0.32, 0.32, 12.2, 12.6, 12.9], "RPBE": [0.16, 0.16, 13.0, 13.1, 13.1], "log10_prefactor": 15.5}, {"step": "Mo* → Mo(s)", "reaction_energy_eV": {"rev-vdW-DF2": -1.19, "r²SCAN+rVV10": -1.27, "optB88-vdW": -1.19, "RPBE": -1.09}}, {"step": "1/2 Mo(s) + Si* → 1/2 MoSi2(s)", "times": "2", "reaction_energy_eV": {"rev-vdW-DF2": -0.33, "r²SCAN+rVV10": -0.4, "optB88-vdW": -0.3, "RPBE": -0.4}}]}, {"dose": "SiH2Cl2", "sum": "6 SiH2Cl2(g) → 4 SiHCl3(g) + 4 H2(g) + 2 Si*", "steps": [{"step": "SiH2Cl2(g) → SiH2Cl2*", "times": "6", "rev-vdW-DF2": [-1.57, 0.0, 4.9, 4.9, 4.8], "r²SCAN+rVV10": [-1.67, 0.0, 4.9, 4.9, 4.8], "optB88-vdW": [-1.44, 0.0, 4.9, 4.9, 4.8], "RPBE": [-0.77, 0.0, 4.9, 4.9, 4.8]}, {"step": "SiH2Cl2* → SiHCl2* + H*", "times": "6", "rev-vdW-DF2": [0.22, 0.22, 10.9, 11.4, 11.7], "r²SCAN+rVV10": [0.29, 0.29, 10.2, 10.7, 11.2], "optB88-vdW": [0.22, 0.22, 10.9, 11.3, 11.7], "RPBE": [0.24, 0.24, 10.7, 11.2, 11.6], "bonds_at_the_saddle": "Si–H 2.28 Å", "log10_prefactor": 13.3}, {"step": "SiHCl2* → SiHCl* + Cl*", "times": "2", "rev-vdW-DF2": [-0.02, 0.18, 10.6, 10.9, 11.2], "r²SCAN+rVV10": [-0.05, 0.18, 10.6, 10.9, 11.2], "optB88-vdW": [0.02, 0.21, 10.3, 10.7, 10.9], "RPBE": [0.07, 0.21, 10.3, 10.6, 10.9], "bonds_at_the_saddle": "Si–Cl 2.57 Å", "log10_prefactor": 12.5}, {"step": "SiHCl2* → SiCl2* + H*", "times": "4", "rev-vdW-DF2": [0.18, 0.4, 9.1, 9.8, 10.3], "r²SCAN+rVV10": [0.17, 0.36, 9.6, 10.2, 10.7], "optB88-vdW": [0.24, 0.45, 8.6, 9.4, 9.9], "RPBE": [0.36, 0.54, 7.7, 8.7, 9.3], "bonds_at_the_saddle": "Si–H 1.99 Å", "log10_prefactor": 13.4}, {"step": "SiHCl* → SiCl* + H*", "times": "2", "rev-vdW-DF2": [0.21, 0.21, 10.8, 11.3, 11.6], "r²SCAN+rVV10": [0.2, 0.2, 11.0, 11.4, 11.7], "optB88-vdW": [0.26, 0.26, 10.3, 10.8, 11.2], "RPBE": [0.26, 0.26, 10.3, 10.8, 11.2], "bonds_at_the_saddle": "Si–H 2.40 Å", "log10_prefactor": 13.1}, {"step": "SiCl* → Cl* + Si*", "times": "2", "rev-vdW-DF2": [-0.14, 0.24, 10.0, 10.4, 10.7], "r²SCAN+rVV10": [-0.07, 0.36, 8.7, 9.3, 9.8], "optB88-vdW": [-0.07, 0.27, 9.6, 10.1, 10.5], "RPBE": [0.12, 0.39, 8.4, 9.1, 9.6], "bonds_at_the_saddle": "Si–Cl 2.30 Å", "log10_prefactor": 12.5}, {"step": "SiCl2* + Cl* → SiCl3*", "times": "4", "rev-vdW-DF2": [-0.09, 0.25, 10.3, 10.8, 11.1], "r²SCAN+rVV10": [-0.09, 0.33, 9.4, 10.0, 10.5], "optB88-vdW": [-0.14, 0.22, 10.6, 11.0, 11.3], "RPBE": [-0.15, 0.29, 9.8, 10.4, 10.8], "bonds_at_the_saddle": "Si–Cl 3.01 Å", "log10_prefactor": 12.9}, {"step": "SiCl3* + H* → SiHCl3*", "times": "4", "rev-vdW-DF2": [0.91, 0.91, 3.1, 4.9, 6.1], "r²SCAN+rVV10": [0.84, 0.84, 4.0, 5.5, 6.7], "optB88-vdW": [0.79, 0.81, 4.1, 5.7, 6.8], "RPBE": [0.56, 0.65, 5.9, 7.2, 8.0], "bonds_at_the_saddle": "Si–H 1.53 Å", "log10_prefactor": 12.9}, {"step": "SiHCl3* → SiHCl3(g)", "times": "4", "rev-vdW-DF2": [0.49, 0.49, 11.2, 12.0, 12.5], "r²SCAN+rVV10": [0.52, 0.52, 10.9, 11.7, 12.2], "optB88-vdW": [0.56, 0.56, 10.5, 11.3, 11.9], "RPBE": [-0.21, 0.0, 13.0, 13.1, 13.1], "log10_prefactor": 16.2}, {"step": "2 H* → H2*", "times": "4", "values": "as above"}, {"step": "H2* → H2(g)", "times": "4", "values": "as above"}]}]}, "competing_reactions": {"fastest_steps_of_each_reactant_and_ligand": {"Mo(N(CH3)2)4*": [{"step": "Mo(N(CH3)2)4* → Mo(CH3NCH2)(N(CH3)2)3* + H*", "values": "as above"}, {"step": "Mo(N(CH3)2)4* → Mo(N(CH3)2)3* + N(CH3)2*", "note": "Its lowest proposed path had no saddle. Any further barrier is the height of a pose on that path over the lowest one.", "rev-vdW-DF2": [-3.2, 0.24, 10.7, 11.2, 11.6], "r²SCAN+rVV10": [-3.18, 0.24, 10.7, 11.3, 11.6], "optB88-vdW": [-3.08, 0.24, 10.7, 11.2, 11.6], "RPBE": [-1.55, 0.52, 7.7, 8.7, 9.5], "log10_prefactor": 13.3}, {"step": "Mo(N(CH3)2)4* → Mo(N(CH3)2)4(g)", "rev-vdW-DF2": [1.25, 1.25, 5.4, 7.5, 8.9], "r²SCAN+rVV10": [1.39, 1.39, 3.9, 6.3, 7.9], "optB88-vdW": [1.39, 1.39, 3.9, 6.2, 7.9], "RPBE": [0.08, 0.08, 13.0, 13.1, 13.1], "log10_prefactor": 18.5}], "SiH2Cl2*": [{"step": "SiH2Cl2* → SiHCl2* + H*", "values": "as above"}, {"step": "SiH2Cl2* → SiH2Cl* + Cl*", "rev-vdW-DF2": [0.11, 0.31, 9.3, 9.9, 10.3], "r²SCAN+rVV10": [0.23, 0.32, 9.3, 9.8, 10.3], "optB88-vdW": [0.04, 0.33, 9.1, 9.7, 10.1], "RPBE": [0.17, 0.35, 9.0, 9.6, 10.0], "bonds_at_the_saddle": "Si–Cl 2.72 Å", "log10_prefactor": 12.6}, {"step": "SiH2Cl2* → SiH2Cl2(g)", "rev-vdW-DF2": [1.57, 1.57, 0.8, 3.6, 5.5], "r²SCAN+rVV10": [1.67, 1.67, -0.3, 2.7, 4.8], "optB88-vdW": [1.44, 1.44, 2.1, 4.7, 6.5], "RPBE": [0.77, 0.77, 9.3, 10.6, 11.5], "log10_prefactor": 17.3}], "N(CH3)2*": [{"step": "N(CH3)2* → CH3NCH2* + H*", "values": "as above"}]}, "the_precursor_alone": {"about": "One dose and purge of the precursor on the clean face at 400 °C, in rev-vdW-DF2's simulation.", "gases_given_off_less_taken_up_per_nm2": {"CH3NCH2(g)": 99, "H2(g)": 81, "Mo(N(CH3)2)4(g)": -28, "HCN(g)": 12, "N2(g)": 0.17}, "left_on_each_nm2": {"C2*": 6.5, "C*": 0.072}, "one_of_its_routes": "Mo(N(CH3)2)4(g) → Mo(s) + 4 CH3NCH2(g) + 2 H2(g)", "steps": [{"step": "Mo(N(CH3)2)4(g) → Mo(N(CH3)2)4*", "values": "as above"}, {"step": "Mo(N(CH3)2)4* → Mo(CH3NCH2)(N(CH3)2)3* + H*", "values": "as above"}, {"step": "Mo(CH3NCH2)(N(CH3)2)3* → Mo(N(CH3)2)3* + CH3NCH2*", "values": "as above"}, {"step": "Mo(N(CH3)2)3* → Mo(N(CH3)2)2* + N(CH3)2*", "values": "as above"}, {"step": "Mo(N(CH3)2)2* → Mo(N(CH3)2)* + N(CH3)2*", "values": "as above"}, {"step": "Mo(N(CH3)2)* → Mo(CH3NCH2)* + H*", "values": "as above"}, {"step": "Mo(CH3NCH2)* → Mo* + CH3NCH2*", "values": "as above"}, {"step": "N(CH3)2* → CH3NCH2* + H*", "times": "2", "values": "as above"}, {"step": "CH3NCH2* → CH3NCH2(g)", "times": "4", "values": "as above"}, {"step": "2 H* → H2*", "times": "2", "values": "as above"}, {"step": "H2* → H2(g)", "times": "2", "values": "as above"}, {"step": "Mo* → Mo(s)", "values": "as above"}]}, "by_thermodynamics": {"about": "Each reactant's most favourable overall reaction by itself or with the film, whatever its rate, among the calculated solids and this network's gases, by rev-vdW-DF2's free energy at 300 °C.", "Mo(N(CH3)2)4": {"reaction": "15/2 Mo3Si(s) + Mo(N(CH3)2)4(g) → 3/2 Mo5Si3(s) + Si3N4(s) + 8 Mo2C(s) + 12 H2(g)", "electronic energy, and free energy at 200, 300 and 400 °C with each gas at 1 bar, in eV": {"rev-vdW-DF2": [-5.75, -14.14, -15.34, -16.57], "r²SCAN+rVV10": [-4.56, -12.96, -14.15, -15.38], "optB88-vdW": [-6.26, -14.66, -15.85, -17.08], "RPBE": [-2.05, -10.44, -11.64, -12.87]}, "agreement": "The functionals agree on the sign at 300 °C, where they differ by up to 4.21 eV, or 30% of its mean size."}, "SiH2Cl2": {"reaction": "5/8 Mo3Si(s) + SiH2Cl2(g) → 3/8 Mo5Si3(s) + 1/2 SiCl4(g) + H2(g)", "electronic energy, and free energy at 200, 300 and 400 °C with each gas at 1 bar, in eV": {"rev-vdW-DF2": [-0.46, -0.65, -0.68, -0.71], "r²SCAN+rVV10": [-0.47, -0.66, -0.69, -0.73], "optB88-vdW": [-0.36, -0.55, -0.58, -0.62], "RPBE": [-0.33, -0.52, -0.55, -0.58]}, "agreement": "The functionals agree on the sign at 300 °C, where they differ by up to 0.14 eV, or 22% of its mean size."}}, "decomposition_in_the_gas": {"method": "Single points in Gaussian bases in our DFT code, on PBE0-D3(BJ) structures, for the single steps that a search with the learned potential OrbMol-v2 found likeliest. Saddles have transition-state theory's rates, and bonds that break without one a ceiling, from rejoining at every collision. The rates are for 10 Pa of the vapour in 100 Pa of N2, and are forward ones alone, so less is lost where the products rejoin. Surfaces, chains and routes of several steps aren't counted, and can be far faster. Against 5 measured rates of silanes' and aluminium alkyls' eliminations at high pressure, the rates were off by a mean factor of 18.1 in ωB97M-V, 19.8 in PBE0-D3(BJ) and 86.0 in r²SCAN-D4. As free-energy barriers, in ωB97M-V, 8 differences between them of over 0.2 eV (0.68 on average) were 29% off, and 100% had the right sign. So ωB97M-V missed our pass mark (tenfold, with differences under 50% off and 85% right in sign). No transition metal's rate was checked, nor the slowing at low pressure. These rates aren't in the simulation.", "Mo(N(CH3)2)4": {"fastest_at_400_°C": "Mo(N(CH3)2)4 → Mo(N(CH3)2)3(CH3N) + CH3", "log10 of a ceiling on the calculated channels' forward rate per second at 200, 300 and 400 °C": {"ωB97M-V": [-1.0, 2.5, 5.1], "PBE0-D3(BJ)": [0.7, 4.1, 6.2], "r²SCAN-D4": [4.8, 6.6, 6.8], "ωB97M(2)": [0.7, 4.1, 6.2]}}, "SiH2Cl2": {"fastest_at_400_°C": "SiH2Cl2 → SiHCl + HCl", "log10 of the calculated channels' forward rate per second at 200, 300 and 400 °C": {"ωB97M-V": [-18.9, -13.3, -9.4], "PBE0-D3(BJ)": [-17.4, -12.1, -8.4], "r²SCAN-D4": [-18.2, -12.7, -8.9], "ωB97M(2)": [-19.7, -14.0, -10.0], "CCSD(T)": [-19.3, -13.6, -9.7]}}}}, "simulated_growth": {"about": "Simulated every 25 °C. Growth is the metal's atoms a nm² in the last cycle, and counts from 0.15. It's unlimited, as in chemical vapour deposition, if it's over 30 or if a dose of the precursor by itself still deposits over a quarter as much after 200 to 1,900 s of it, on the shared steps, which lack any traps or routes that this cycle's add. That deposit may then still be changing, by tenfold or more. What one reactant deposits otherwise is named at about that share, and etching is a net loss of the metal. Such rates assume an endless supply of gas. Self-limited growth needn't be saturated, since the cycle may clear the residues that stop a reactant by itself. A window is where growth is self-limited, the metal's share of the deposit is within 9 at.% of the film's, the precursor doesn't go on depositing with its residues, and no foreign solid is named. One is named only if it's favoured at the end of every dose (in unlimited growth, of the precursor's), among the elements and the incomplete set of compounds, nearly all binary, that were calculated. The face also has to hold over one atom a nm² of each of its foreign elements, even if only in whole ligands, so a solid may be favoured within a window too. Of several, the one that gains most for each of its atoms is named, though another may be more stable. Wherever growth passed those tests as self-limited, up to five cycles were also run with the precursor's dose 100 times as long, and likewise with that of any co-reactant with Al or Zn. The precursor's part of a deposit is its metal, and that co-reactant's is all the rest. Unless that part was then under 4.5 atoms a nm², or under 7.5 times the usual growth, whole runs followed with the dose 10 and 100 times as long, and one that swings gives its mean. A rise from one length to the next is steep if each usual dose's length adds over 0.15 atoms a nm², and over a quarter of the usual growth. Growth doesn't count as self-limited where that part passes 45 atoms a nm² (80 for the precursor on a metal, with a co-reactant of Si or B, or with one of Al or Zn where the precursor alone deposits under 0.15) with or after a steep rise, even if it then levels off. Where the hundredfold dose gave under 45, but over 13.5 and over 22.5 times the usual growth, a dose 1,000 times as long was run too, which counts only if its own rise is steep. All those runs start from the clean face, which a longer dose can poison sooner, so a rise can be missed. The amounts are given up to 400 °C, and not for the further runs. All four functionals put every checked deposition from a halide, a carbonyl or RuO4 too far uphill, by about half of its enthalpy's mean size, so a lack of growth, or etching, may be false even where they agree.", "doubt": "Any metal from the precursor by itself grows at this compound face's rates, though it would soon cover the face, so such growth may be false. At 150 °C in optB88-vdW the deposit rises in step with the precursor's dose, though the precursor alone deposits almost nothing. That run has only the shared steps, and may crowd the precursor's own O, N or Si differently, so either result may be false. The precursor's carbon has no sink in the model's main runs, so any that stays shuts the face, and limits the growth by assumption. A lack of deposition by the precursor alone, or a window's upper end, is therefore no sign that it's stable. In the other limit, if its carbon can also become graphite with no barrier, which may be too easy, the precursor alone first goes on depositing at 100 °C in rev-vdW-DF2. Only bare C atoms and chains become graphite, so any other fragments can jam the face, and delay that by over 100 K. Growth counts as self-limited at 125 and 275 to 375 °C in optB88-vdW, though it's unlimited at a lower temperature. Only thresholds tell the two apart, so it may still rise in step with the dose.", "rev-vdW-DF2": {"outcomes": {"50 to 100 °C": "no growth of Mo3Si, with solid Si3N4 favoured", "125 °C": "unlimited growth, off the film's composition, with solid C favoured; the precursor by itself deposits more if its residues can form Mo2N", "150 to 175 °C": "unlimited growth, off the film's composition, with solid C favoured", "200 °C": "growth, off the film's composition, with solid C favoured; the deposit rises steeply with a longer dose of Mo(N(CH3)2)4, to several layers", "225 to 275 °C": "growth, off the film's composition, with solid C favoured; the deposit rises steeply with a longer dose of Mo(N(CH3)2)4, to several layers; the precursor by itself deposits more if its residues can form MoC", "300 to 375 °C": "growth, off the film's composition, with solid C favoured; the deposit rises steeply with a longer dose of Mo(N(CH3)2)4, to several layers; the precursor by itself deposits more if its residues can form Mo2C", "400 to 625 °C": "growth, off the film's composition, with solid C favoured; the deposit rises steeply with a longer dose of Mo(N(CH3)2)4, to several layers; the precursor by itself deposits more if its residues can form MoC", "650 °C": "unlimited growth, off the film's composition, with solid C favoured; the precursor by itself deposits more if its residues can form MoC"}, "°C": [100, 150, 200, 250, 300, 350, 400], "Mo in a cycle": [0.13, 0.52, 3.5, 6.0, 8.6, 11, 12], "Si in a cycle": [0.26, 1.0, 7.0, 12, 17, 22, 24], "Mo from the precursor alone, with no sink for its carbon": [0.11, 0.32, 0.59, 0.82, 0.97, 1.3, 1.7], "the same if its residues can form solids": [0.12, 0.37, 0.66, 3.1, 12, 38, 140], "Mo from the precursor alone, if its residues can form solids, and its carbon graphite, with no barrier": [0.19, 5.4, 92, 1300, 13000, 49000, 76000], "atoms a nm² in a cycle with longer doses of Mo(N(CH3)2)4": {"200 °C": {"times as long": [1, 10, 100], "Mo": [3.5, 18, 98], "Si": [7.0, 35, 200]}, "225 °C": {"times as long": [1, 10, 100], "Mo": [4.7, 21, 110], "Si": [9.4, 42, 230]}, "250 °C": {"times as long": [1, 10, 100], "Mo": [6.0, 27, 140], "Si": [12, 54, 280]}, "275 °C": {"times as long": [1, 10, 100], "Mo": [7.3, 33, 170], "Si": [14, 66, 340]}, "300 °C": {"times as long": [1, 10, 100], "Mo": [8.6, 39, 190], "Si": [17, 79, 380]}, "325 °C": {"times as long": [1, 10, 100], "Mo": [9.9, 45, 210], "Si": [20, 89, 430]}, "350 °C": {"times as long": [1, 10, 100], "Mo": [11, 48, 230], "Si": [22, 96, 460]}, "375 °C": {"times as long": [1, 10, 100], "Mo": [12, 51, 250], "Si": [24, 100, 490]}, "400 °C": {"times as long": [1, 10, 100], "Mo": [12, 52, 260], "Si": [24, 100, 510]}}, "earlier_cycles_that_did_grow_where_the_last_doesn't,_if_ten_or_more": {"100 °C": 36}, "C left in broken ligands by its first dose": [5.2, 8.7, 12, 13, 12, 12, 13], "at_100_°C_where_the_cycles_give_no_growth": {"left_on_each_nm2": {"Si*": 10, "C2*": 4.5, "N*": 2.6, "SiCl*": 1.5}, "most_limiting_step": "None was confirmed. Making Mo(CH3NCH2)(N(CH3)2)* → Mo(N(CH3)2)* + CH3NCH2* ten times faster both ways raises the growth a few cycles later from 0.13 to 0.23, the most of 21 tried that pile up no residue, but that gain fades. Over the last 20 of 200 more cycles the mean growth is 0.14 with that haste, and 0.12 without. No other step was followed so long."}}, "r²SCAN+rVV10": {"outcomes": {"50 to 175 °C": "no growth of Mo3Si, with solid Si3N4 favoured", "200 to 225 °C": "unlimited growth, off the film's composition, with solid Si3N4 favoured", "250 to 275 °C": "unlimited growth, off the film's composition, with solid C favoured; the precursor by itself deposits more if its residues can form MoC", "300 to 325 °C": "unlimited growth, off the film's composition, with solid C favoured; the precursor by itself deposits more if its residues can form Mo2C", "350 to 450 °C": "growth, off the film's composition, with solid C favoured; the deposit rises steeply with a longer dose of Mo(N(CH3)2)4, to several layers; the precursor by itself deposits more if its residues can form Mo2C", "475 to 650 °C": "growth, off the film's composition, with solid C favoured; the deposit rises steeply with a longer dose of Mo(N(CH3)2)4, to several layers; the precursor by itself deposits more if its residues can form MoC"}, "°C": [100, 150, 200, 250, 300, 350, 400], "Mo in a cycle": [0.039, 0.058, 0.43, 0.97, 2.6, 4.0, 5.1], "Si in a cycle": [0.079, 0.12, 0.87, 1.9, 5.2, 8.1, 10], "Mo from the precursor alone, with no sink for its carbon": [0.025, 0.061, 0.41, 0.51, 1.2, 0.71, 0.5], "the same if its residues can form solids": [0.026, 0.078, 0.41, 1.0, 3.9, 15, 30], "Mo from the precursor alone, if its residues can form solids, and its carbon graphite, with no barrier": [0.059, 0.014, 34, 490, 5200, 36000, 100000], "atoms a nm² in a cycle with longer doses of Mo(N(CH3)2)4": {"350 °C": {"times as long": [1, 10, 100], "Mo": [4.0, 18, 83], "Si": [8.1, 36, 170]}, "375 °C": {"times as long": [1, 10, 100], "Mo": [4.6, 22, 84], "Si": [9.2, 44, 170]}, "400 °C": {"times as long": [1, 10, 100], "Mo": [5.1, 23, 93], "Si": [10, 46, 190]}}, "still_changing_in_the_last_cycle": "125 to 300 °C", "earlier_cycles_that_did_grow_where_the_last_doesn't,_if_ten_or_more": {"125 °C": 10, "150 °C": 10, "175 °C": 66}, "C left in broken ligands by its first dose": [4.7, 8.5, 9.0, 13, 14, 13, 12], "at_175_°C_where_the_cycles_give_no_growth": {"left_on_each_nm2": {"Si*": 11, "C2*": 5.5, "N*": 4.0, "SiCl*": 0.63}, "most_limiting_step": "Mo(CH3NCH2)(N(CH3)2)* → Mo(N(CH3)2)* + CH3NCH2*, in the dose and purge of Mo(N(CH3)2)4. Its barrier on the bare face is 1.23 eV. Made ten times faster both ways, it raises the growth a few cycles later from 0.12 to 0.25, the most of 23 tried that pile up no residue. Over the last 20 of 200 more cycles the mean growth is 0.12 with that haste, and 0.061 without."}}, "optB88-vdW": {"outcomes": {"50 to 75 °C": "no growth of Mo3Si, with solid Si3N4 favoured", "100 °C": "unlimited growth, off the film's composition, with solid Si3N4 favoured", "125 °C": "self-limited growth, off the film's composition, with solid Si3N4 favoured", "150 °C": "growth, off the film's composition, with solid Si3N4 favoured; the deposit rises steeply with a longer dose of Mo(N(CH3)2)4, to several layers", "175 °C": "growth, off the film's composition, with solid C favoured; the deposit rises steeply with a longer dose of Mo(N(CH3)2)4, to several layers", "200 to 250 °C": "unlimited growth, off the film's composition, with solid C favoured; a dose converts or removes nearly all of the main solid within reach, so the amounts may depend on that assumed depth", "275 °C": "self-limited growth, off the film's composition, with solid C favoured", "300 to 375 °C": "self-limited growth, off the film's composition, with solid C favoured; the precursor by itself deposits more if its residues can form Mo2C", "400 °C": "growth, off the film's composition, with solid C favoured; the deposit rises steeply with a longer dose of Mo(N(CH3)2)4, to several layers; the precursor by itself deposits more if its residues can form Mo2C", "425 to 450 °C": "growth, off the film's composition, with solid C favoured; the deposit rises steeply with a longer dose of Mo(N(CH3)2)4, to several layers; the precursor by itself deposits more if its residues can form MoC", "475 to 600 °C": "unlimited growth, off the film's composition, with solid C favoured; the precursor by itself deposits more if its residues can form MoC", "625 to 650 °C": "unlimited growth, off the film's composition, with solid C favoured; a dose converts or removes nearly all of the main solid within reach, so the amounts may depend on that assumed depth; the precursor by itself deposits more if its residues can form MoC"}, "°C": [100, 150, 200, 250, 300, 350, 400], "Mo in a cycle": [0.22, 1.1, 46, 36, 19, 13, 12], "Si in a cycle": [0.43, 2.1, 92, 71, 37, 26, 25], "Mo from the precursor alone, with no sink for its carbon": [0.085, 0.082, 1.3, 1.2, 0.95, 1.2, 1.9], "the same if its residues can form solids": [0.087, 0.1, 1.4, 2.0, 7.5, 23, 78], "Mo from the precursor alone, if its residues can form solids, and its carbon graphite, with no barrier": [0.23, 8.9, 160, 1500, 7600, 33000, 120000], "atoms a nm² in a cycle with longer doses of Mo(N(CH3)2)4": {"125 °C": {"times as long": [1, 10, 100], "Mo": [0.3, 1.3, 12], "Si": [0.61, 2.6, 23]}, "150 °C, where a longer dose's amounts are still changing": {"times as long": [1, 10, 100], "Mo": [1.1, 8.4, 81], "Si": [2.1, 17, 160]}, "175 °C, where a longer dose's amounts are still changing": {"times as long": [1, 10, 100], "Mo": [7.8, 57, 770], "Si": [16, 110, 1500]}, "300 °C": {"times as long": [1, 10, 100], "Mo": [19, 42, 150], "Si": [37, 84, 290]}, "325 °C": {"times as long": [1, 10, 100], "Mo": [16, 47, 150], "Si": [32, 94, 300]}, "350 °C": {"times as long": [1, 10, 100], "Mo": [13, 42, 150], "Si": [26, 83, 310]}, "375 °C": {"times as long": [1, 10, 100], "Mo": [12, 39, 180], "Si": [24, 79, 350]}, "400 °C": {"times as long": [1, 10, 100], "Mo": [12, 41, 220], "Si": [25, 83, 430]}}, "C left in broken ligands by its first dose": [4.8, 8.2, 10, 15, 14, 14, 14], "at_75_°C_where_the_cycles_give_no_growth": {"left_on_each_nm2": {"Si*": 10, "Mo(CH3NCH2)(N(CH3)2)*": 1.8, "SiCl*": 1.6, "C2*": 0.4}, "most_limiting_step": "Mo(CH3NCH2)(N(CH3)2)* → Mo(N(CH3)2)* + CH3NCH2*, in the dose and purge of SiH2Cl2. Its barrier on the bare face is 1.17 eV. Made ten times faster both ways, it raises the growth a few cycles later from 0.06 to 0.13, the most of 29 tried that pile up no residue. Over the last 20 of 200 more cycles the mean growth is 0.12 with that haste, and 0.059 without."}}, "RPBE": {"outcomes": {"50 to 650 °C": "no growth of Mo3Si"}, "°C": [100, 150, 200, 250, 300, 350, 400], "Mo in a cycle": [0, 0, 0, 0, 0, 0, 0], "Si in a cycle": [0, 0, 0, 0, 0, 0, 0], "Mo from the precursor alone, with no sink for its carbon": [0, 0, 0, 0, 0, 0, 0], "Mo from the precursor alone, if its residues can form solids, and its carbon graphite, with no barrier": [0, 0, 0, 0, 0, 0, 0], "C left in broken ligands by its first dose": [0, 0, 0, 0, 0, 0, 0], "at_400_°C_where_the_cycles_give_no_growth": {"left_on_each_nm2": {"Si*": 7.7}, "most_limiting_step": "Mo(N(CH3)2)4* → Mo(N(CH3)2)3* + N(CH3)2*, in the dose and purge of Mo(N(CH3)2)4. Its barrier on the bare face is 0.52 eV. Made ten times faster both ways, it raises the growth a few cycles later from 0.00078 to 0.0078, the most of 23 tried that pile up no residue. Over the last 20 of 200 more cycles the mean growth is 0.0078 with that haste, and 0.00078 without."}}, "rev-vdW-DF2, if every adsorbate crowds every other": {"50 °C": "no growth of Mo3Si, with solid C favoured", "75 °C": "no growth of Mo3Si, with solid Si3N4 favoured", "100 °C": "no growth of Mo3Si", "125 °C": "no growth of Mo3Si, with solid Si3N4 favoured; the precursor by itself deposits more if its residues can form MoN", "150 °C": "unlimited growth, off the film's composition, with solid Si3N4 favoured; the precursor by itself deposits more if its residues can form Mo2N", "175 °C": "no growth of Mo3Si, with solid Si3N4 favoured", "200 °C": "unlimited growth, off the film's composition, with solid Si3N4 favoured", "225 to 250 °C": "unlimited growth, off the film's composition, with solid C favoured; a dose converts or removes nearly all of the main solid within reach, so the amounts may depend on that assumed depth", "275 °C": "unlimited growth, off the film's composition, with solid C favoured; a dose converts or removes nearly all of the main solid within reach, so the amounts may depend on that assumed depth; the precursor by itself deposits more if its residues can form MoC", "300 to 375 °C": "unlimited growth, off the film's composition, with solid C favoured; a dose converts or removes nearly all of the main solid within reach, so the amounts may depend on that assumed depth; the precursor by itself deposits more if its residues can form Mo2C", "400 °C": "unlimited growth, off the film's composition, with solid C favoured; the precursor by itself deposits more if its residues can form Mo2C", "425 °C": "no growth of Mo3Si; the precursor by itself deposits more if its residues can form MoC", "450 °C": "the equations couldn't be integrated", "475 to 650 °C": "no growth of Mo3Si; the precursor by itself deposits more if its residues can form MoC"}, "rev-vdW-DF2, if a metal atom can join or leave the film with one halogen, as at a kink": {"50 to 100 °C": "no growth of Mo3Si, with solid Si3N4 favoured", "125 °C": "unlimited growth, off the film's composition, with solid C favoured; the precursor by itself deposits more if its residues can form Mo2N", "150 to 175 °C": "unlimited growth, off the film's composition, with solid C favoured", "200 °C": "growth, off the film's composition, with solid C favoured; the deposit rises steeply with a longer dose of Mo(N(CH3)2)4, to several layers", "225 to 275 °C": "growth, off the film's composition, with solid C favoured; the deposit rises steeply with a longer dose of Mo(N(CH3)2)4, to several layers; the precursor by itself deposits more if its residues can form MoC", "300 to 375 °C": "growth, off the film's composition, with solid C favoured; the deposit rises steeply with a longer dose of Mo(N(CH3)2)4, to several layers; the precursor by itself deposits more if its residues can form Mo2C", "400 to 625 °C": "growth, off the film's composition, with solid C favoured; the deposit rises steeply with a longer dose of Mo(N(CH3)2)4, to several layers; the precursor by itself deposits more if its residues can form MoC", "650 °C": "unlimited growth, off the film's composition, with solid C favoured; the precursor by itself deposits more if its residues can form MoC"}}, "one_simulated_cycle": {"about": "Cycle 7 of rev-vdW-DF2's simulation at 300 °C, on each nm². Only the largest amounts are given.", "doses": [{"dose": "Mo(N(CH3)2)4", "gases_given_off_less_taken_up": {"CH3NCH2(g)": 34, "H2(g)": 18, "Mo(N(CH3)2)4(g)": -8.6, "HCN(g)": 0.42}, "left_after_its_purge": {"C2*": 6.7, "Si*": 1.6}, "change_in_solids": {"MoSi2(s)": 3.9, "Mo5Si3(s)": 0.94}}, {"dose": "SiH2Cl2", "gases_given_off_less_taken_up": {"SiH2Cl2(g)": -39000, "H2(g)": 39000, "SiCl2(g)": 39000, "SiHCl3(g)": 20, "SiCl4(g)": 6.2, "HCl(g)": 2.4, "SiH3Cl(g)": 0.14}, "left_after_its_purge": {"Si*": 12, "C2*": 6.5}, "change_in_solids": {"MoSi2(s)": 4.7, "Mo5Si3(s)": -0.94}}]}, "simulated_window_up_to_400_°C": {"rev-vdW-DF2": "none", "r²SCAN+rVV10": "none", "optB88-vdW": "none", "RPBE": "none", "agreement": "No functional has one.", "rev-vdW-DF2, if every adsorbate crowds every other": "none", "rev-vdW-DF2, if a metal atom can join or leave the film with one halogen, as at a kink": "none", "self-limited growth, without the window's other conditions": {"rev-vdW-DF2": "none", "r²SCAN+rVV10": "none", "optB88-vdW": "125 and 275 to 375 °C", "RPBE": "none"}}}